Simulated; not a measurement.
{"formula": "FeCo5", "space_group": "C2/m", "property": "plasma frequency and Fermi velocity", "method": {"name": "r²SCAN", "program": "The DFT code and BoltzTraP2 26.3.1", "known_error": "In our tests on 28 metals, its plasma frequencies missed the measured ones by 13% in the median and were mostly too high, most of all in the magnets Fe and FeSn, at 1.7 and 2.6 times the measured."}, "notes": ["BoltzTraP2 interpolated the bands from 2378 irreducible k-points. The sums over the Fermi surface are at 300 K, without spin–orbit coupling. The plasma frequency is Drude's, unscreened. All electrons are taken to have one mean free path λ, which isn't calculated. Correlations that make electrons heavier are left out.", "These are the figures of the magnetic order that is given, and can change much with that order.", "The remaining notes are on the crystal's structure and ground state.", "r²SCAN puts the magnetic metals Cr, Fe and Co too low in energy beside many of their compounds, so one that has been made can seem unstable, most of all where that element is among its competing phases.", "r²SCAN can give a metal moments that are too large, or that the real one lacks, and can choose the wrong order."], "values": {"plasma_frequency_eV": 7.3, "rms_fermi_velocity_1e5_m_per_s": 5.51, "resistivity_times_mean_free_path_1e-16_ohm_m2": 6.77, "lowest_plasma_frequency_eV": 7.18, "highest_plasma_frequency_eV": 7.37, "resistivity_times_mean_free_path_along_best_axis_1e-16_ohm_m2": 6.13, "resistivity_times_mean_free_path_along_worst_axis_1e-16_ohm_m2": 7.49, "spin_polarisation_of_current_percent": 62}, "structure": {"cell": {"a": 8.895, "b": 2.808, "c": 5.632, "beta": 108.44}, "sites": [["Fe", "2a", 0, 0, 0], ["Co", "2c", 0, 0, 0.5], ["Co", "4i", 0.3355, 0, 0.6673], ["Co", "4i", 0.3335, 0, 0.1675]], "relaxed_in": "r²SCAN", "starting_structure": "a calculated one from the Alexandria database"}, "ground_state": {"method": "r²SCAN", "program": "dft", "energy_above_hull_meV_per_atom": 3, "magnetic_order": "ferromagnetic"}, "notes_on_the_results": {"notes": ["The plasma frequency is 7.37 eV at 6° from [10−1], 7.36 along b and 7.18 at 21° from the normal to the ab plane, with a root mean square of 7.30.", "The resistivity times λ is 6.13 × 10⁻¹⁶ Ω m² along b, 6.84 at 18° from [10−1] and 7.49 at 8° from [101], with a harmonic mean of 6.77.", "The mean plasma frequency is 6.57 eV for the majority spin and 3.20 eV for the minority spin, which add in squares. In these sums the two spins have 0.13 and 0.62 states per eV and atom, with root-mean-square velocities of 11.9 and 2.65 × 10⁵ m/s. With one relaxation time, the current's spin polarisation is 62%, in favour of the majority spin."]}, "run_times": {"this_property": ["r²SCAN single point with band energies, 10 runs (6 atoms, 1,620 k-points, spin-polarised): from 15 s (bands at 476 k-points) to 39 s (bands at 320 k-points) on 16 vCPUs, summing to 4.4 min.", "BoltzTraP2, band interpolation and Boltzmann transport, 3 runs (6 atoms, 14 bands): from 22 s (853 irreducible k-points) to 58 s (2,378 irreducible k-points) on 4 vCPUs (AMD EPYC), summing to 1.8 min.", "Together these used 78 vCPU-minutes."]}}